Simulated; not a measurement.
{"formula": "Mg6Ir2Pt", "space_group": "P-3m1", "property": "electric field gradients and quadrupole couplings", "method": {"name": "r²SCAN", "program": "dft", "known_error": "These runs use's own PAW data, which differ from the ground state's."}, "notes": ["The gradients are for atoms at rest. Vzz is the tensor's principal value of largest size. A coupling is the size of eQVzz/h, for the isotope's tabulated quadrupole moment Q (Stone, IAEA, INDC(NDS)-0833, 2021). A site's number counts its element's sites in the structure's order.", "Spin–orbit coupling is left out, which can move the gradients at and beside Ir and Pt. In our tests it moved some heavy elements' by next to nothing, and Bi's in Bi₂Se₃ by over half.", "We haven't compared a gradient at Pt with measurement, so the known error doesn't cover it."], "caution": "Some of these results are doubtful; see the notes after them.", "structure": {"cell": {"a": 4.505, "c": 8.446}, "sites": [["Mg", "2c", 0, 0, 0.3009], ["Mg", "2d", "1/3", "2/3", 0.0925], ["Mg", "2d", "1/3", "2/3", 0.4333], ["Ir", "2d", "1/3", "2/3", 0.7561], ["Pt", "1a", 0, 0, 0]], "relaxed_in": "r²SCAN", "starting_structure": "a calculated one from the Alexandria database"}, "values": {"sites": {"Mg1": {"Vzz_1e21_V_per_m2": 1.49, "asymmetry": 0.0, "isotope": "25Mg", "quadrupole_coupling_size_MHz": 7.19, "highest_NQR_line_MHz": 2.16}, "Mg2": {"Vzz_1e21_V_per_m2": 0.68, "asymmetry": 0.0, "isotope": "25Mg", "quadrupole_coupling_size_MHz": 3.26, "highest_NQR_line_MHz": 0.978}, "Mg3": {"Vzz_1e21_V_per_m2": -1.42, "asymmetry": 0.0, "isotope": "25Mg", "quadrupole_coupling_size_MHz": 6.83, "highest_NQR_line_MHz": 2.05}, "Ir": {"Vzz_1e21_V_per_m2": -3.45, "asymmetry": 0.0, "Vzz_axis": "along c (towards a neighbouring Mg)", "isotope": "191Ir", "quadrupole_coupling_size_MHz": 68.2, "highest_NQR_line_MHz": 34.1}, "Pt": {"Vzz_1e21_V_per_m2": 1.77, "asymmetry": 0.0}}}, "ground_state": {"method": "r²SCAN", "program": "dft", "energy_above_hull_meV_per_atom": 42, "magnetic_order": "none"}, "notes_on_the_results": {"notes": ["At Ir, a coarser mesh of k-points changes the gradient by 7%.", "By Löwdin's projections in the DFT code, Ir's d orbitals hold 8.75 electrons, and dxy + dx²−y² − (dxz + dyz)/2 − dz² is +0.06, with z along the axis of Vzz. These counts move charge from anions to cations, so they compare only between sites with like neighbours, and to about 0.03 electron. A positive imbalance makes Vzz more positive, but uneven p orbitals, which aren't counted, often outweigh it.", "The gradient at Pt is what is left of large parts that cancel.", "The gradient at Ir is less sure than the known error says.", "At Mg1, Mg2, Mg3 and Pt, a coarser mesh of k-points may change the gradient by up to a quarter, or by 0.04 × 10²¹ V/m² where it is small."]}, "run_times": {"this_property": ["r²SCAN single point with electric field gradients (9 atoms, 3,087 k-points): 36 s on 4 vCPUs (Intel Xeon).", "r²SCAN single point with electric field gradients on a coarser k-mesh as a check (9 atoms, 1,536 k-points): 30 s on 4 vCPUs (Intel Xeon).", "r²SCAN single point (9 atoms, 726 k-points): 24 s on 4 vCPUs (AMD EPYC).", "Together these used 6.0 vCPU-minutes."]}}